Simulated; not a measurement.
{"formula": "V3(PO4)2", "space_group": "P-1", "property": "band gap", "method": {"name": "HSE06, without phonons or spin–orbit coupling", "program": "dft", "known_error": "In our tests on seven magnetic oxides of Ti or V, HSE06's gap was 0.9 to 2.2 eV wider than the measured one."}, "notes": ["Whether the gap is direct is judged in the zone of the magnetic cell, which is twice as large as the crystal's primitive cell and folds its bands.", "Excitations within a partly filled d shell can absorb light far below this gap.", "The remaining notes are on the crystal's structure and ground state.", "r²SCAN+U can choose the wrong magnetic order, or give one to a crystal that really has none."], "caution": "The crystal's structure or ground state is in some doubt; see the notes after the results.", "values": {"band_gap_eV": 3.26, "gap_type": "direct", "least_direct_gap_eV": 3.26, "sizes_of_the_largest_moments_within_atomic_spheres_μB": {"V": 2.27}}, "structure": {"cell": {"a": 8.647, "b": 9.225, "c": 9.473, "alpha": 116.65, "beta": 92.74, "gamma": 113.2}, "sites": [["V", "2i", 0.0068, 0.2711, 0.0352], ["V", "2i", 0.0712, 0.3464, 0.3904], ["V", "2i", 0.1148, 0.1789, 0.6495], ["V", "2i", 0.3956, 0.4758, 0.2354], ["V", "2i", 0.4026, 0.7992, 0.8243], ["V", "2i", 0.4811, 0.1085, 0.6726], ["P", "2i", 0.1752, 0.6874, 0.4323], ["P", "2i", 0.2357, 0.0603, 0.8948], ["P", "2i", 0.2773, 0.562, 0.9467], ["P", "2i", 0.3161, 0.1722, 0.3999], ["O", "2i", 0.0054, 0.7018, 0.4233], ["O", "2i", 0.072, 0.8803, 0.8452], ["O", "2i", 0.1179, 0.3746, 0.8867], ["O", "2i", 0.1299, 0.0387, 0.3868], ["O", "2i", 0.1587, 0.5101, 0.2793], ["O", "2i", 0.191, 0.652, 0.5786], ["O", "2i", 0.2219, 0.2196, 0.0339], ["O", "2i", 0.2216, 0.7051, 0.9574], ["O", "2i", 0.2467, 0.0785, 0.7418], ["O", "2i", 0.307, 0.3228, 0.3729], ["O", "2i", 0.3272, 0.855, 0.4516], ["O", "2i", 0.3776, 0.5454, 0.8131], ["O", "2i", 0.3918, 0.6252, 0.1121], ["O", "2i", 0.4016, 0.0543, 0.9497], ["O", "2i", 0.4089, 0.0795, 0.2845], ["O", "2i", 0.4154, 0.2602, 0.5823]], "relaxed_in": "r²SCAN+U (U = 1 eV on V)", "starting_structure": "a calculated one from the Materials Project"}, "ground_state": {"method": "r²SCAN+U", "program": "dft", "energy_above_hull_meV_per_atom": 49, "band_gap_eV": 2.16, "magnetic_order": "antiferromagnetic"}, "notes_on_the_results": {"notes": ["The remaining notes are on the crystal's structure and ground state.", "Another structure of this formula, one from the Materials Project in space group P2_1/c, lies 26 meV per atom below the crystal."]}, "run_times": {"this_property": ["HSE06 single point (104 atoms, 4 k-points, spin-polarised): 63 s on 32 vCPUs (AMD EPYC)."]}}